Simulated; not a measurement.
{"material": "monolayer antimonene on Ti(10-11)", "family": "contacts to monolayer semiconductors", "design": {"channel": "antimonene", "contact": "Ti", "face": "(10-11)"}, "system": "monolayer antimonene on Ti(10-11)", "channel": "antimonene", "contact": "Ti", "contact_structure": "hcp", "contact_face": "(10-11)", "method": "One unstrained sheet on a slab of the contact, relaxed in r²SCAN+rVV10 by our DFT code, with 0.1 eV of Gaussian smearing, from a structure that the learned potential PET-MAD had chosen and relaxed. The free sheet's HSE06 band edges, with spin–orbit shifts from r²SCAN in VASP, are placed by the electrostatic potential at the sheet's innermost atoms. The values are the cells' weighted mean.", "check_against_measurements": {"summary": "Against published spectra of 18 monolayers on clean conductors (such as those of Bruix et al.), hole barriers were 0.20 eV off (root mean square, and 0.64 at worst), and the change from one channel to another 0.13 eV off, while three monolayer transistors' electron barriers (Xing et al. and Liu et al.) were 0.16 to 0.63 eV under the calculated ones. The change from one contact to another is much less sure: in those spectra it was 0.23 eV off, no better than predicting no change (0.20), and in devices, mostly of thicker flakes that were calculated as one sheet, it was 0.34 eV off against 0.42, a gain that rests on one laboratory's series, with only 5 of 14 large calculated changes measured at half their size or more. One more measured contact gave no result, as its relaxation didn't settle. A later comparison, with one spectrum each of MoSSe, WSSe, PtTe₂, phosphorene, arsenene and PbI₂ (such as that of Sakano et al.), was worse: their hole barriers were 0.38 eV off (0.73 for phosphorene), and a change of channel 0.41 eV, against 0.73 for predicting none. Beyond those, only the dichalcogenides of Mo and W, PtSe₂, InSe and GaSe were compared. The other properties, the metallic compounds and most of the other contacts weren't.", "properties": {"electron barrier": {"bar": "missed, with an error of 0.23 eV in a change of contact in spectra, against 0.20 for predicting no change, though it met the bar in devices and, over all the spectra, for a change of channel", "least_change_taken_as_resolved": "0.45 eV"}, "hole barrier": {"bar": "missed, with an error of 0.23 eV in a change of contact in spectra, against 0.20 for predicting no change, though it met the bar in devices and, over all the spectra, for a change of channel", "least_change_taken_as_resolved": "0.45 eV"}}, "failed": {"a barrier's change between two contacts, against spectra": "an error in a change of 0.23 eV, against a bar of 0.40 and 0.20 for predicting no change, though it beat that against devices"}}, "limits": "This is an ideal, clean and static contact to an undoped sheet, unlike a metal that is evaporated straight onto one. The free sheet's edges are moved rigidly, which leaves out the contact's screening of the gap and the mixing of their states. Barriers read from transistors can be far lower. Only pure Fe, Co and Ni have spin, and no charge density wave is looked for, though a contact's free top layer can relax into one. The sheet can shift one thin slab's work function by up to about 0.3 eV.", "caution": "Some of these results are doubtful; see the notes after them.", "definitions": "The electron barrier is the sheet's conduction edge less the Fermi level, and the hole barrier the Fermi level less its valence edge. The spacing is between the two facing planes of atoms. The work of separation parts the two without letting either relax.", "free_sheet": {"structure": "buckled honeycomb", "lattice_A": [4.071, 4.071], "ionisation_energy_eV": 4.9, "electron_affinity_eV": 3.431}, "values": {"electron_barrier_eV": 1.044, "hole_barrier_eV": 0.425, "work_function_of_slab_underside_eV": 4.137, "vacuum_level_change_on_adding_sheet_eV": 0.092, "rigid_work_of_separation_J_per_m2": 3.714, "spacing_between_outer_planes_A": 1.967}, "cells": [{"contact_thickness": "8 planes", "contact_strains": [0.0124, -0.0167], "area_A2": 215.25, "weight": 0.5, "values": {"electron_barrier_eV": 1.026, "hole_barrier_eV": 0.443, "work_function_of_slab_underside_eV": 4.14, "vacuum_level_change_on_adding_sheet_eV": 0.099, "rigid_work_of_separation_J_per_m2": 3.608, "spacing_between_outer_planes_A": 2.054}, "largest_force_eV_per_A": 0.032, "structure_from_learned_potential": {"cell_A": [[-6.106, -10.576, 0.0], [14.247, -10.576, 0.0], [0.0, 0.0, 25.893]], "symbols": ["Sb", "Sb", "Sb", "Sb", "Sb", "Sb", "Sb", "Sb", "Sb", "Sb", "Sb", "Sb", "Sb", "Sb", "Sb", "Sb", "Sb", "Sb", "Sb", "Sb", "Sb", "Sb", "Sb", "Sb", "Sb", "Sb", "Sb", "Sb", "Sb", "Sb", "Ti", "Ti", "Ti", "Ti", "Ti", "Ti", "Ti", "Ti", "Ti", "Ti", "Ti", "Ti", "Ti", "Ti", "Ti", "Ti", "Ti", "Ti", "Ti", "Ti", "Ti", "Ti", "Ti", "Ti", "Ti", "Ti", "Ti", "Ti", "Ti", "Ti", "Ti", "Ti", "Ti", "Ti", "Ti", "Ti", "Ti", "Ti", "Ti", "Ti", "Ti", "Ti", "Ti", "Ti", "Ti", "Ti", "Ti", "Ti", "Ti", "Ti", "Ti", "Ti", "Ti", "Ti", "Ti", "Ti", "Ti", "Ti", "Ti", "Ti", "Ti", "Ti", "Ti", "Ti", "Ti", "Ti", "Ti", "Ti", "Ti", "Ti", "Ti", "Ti", "Ti", "Ti", "Ti", "Ti", "Ti", "Ti", "Ti", "Ti", "Ti", "Ti", "Ti", "Ti", "Ti", "Ti", "Ti", "Ti", "Ti", "Ti", "Ti", "Ti", "Ti", "Ti", "Ti", "Ti", "Ti", "Ti", "Ti", "Ti", "Ti", "Ti", "Ti", "Ti", "Ti", "Ti", "Ti", "Ti", "Ti", "Ti", "Ti", "Ti"], "positions_A": [[-2.104, -22.644, 16.06], [1.243, -22.035, 18.738], [-3.093, -17.513, 15.963], [-0.448, -18.285, 18.301], [-6.237, -17.806, 15.693], [-6.1, -14.857, 16.348], [4.74, -28.313, 15.759], [5.202, -25.362, 16.214], [1.176, -22.704, 15.881], [3.923, -22.767, 18.893], [-0.548, -19.588, 15.778], [2.28, -19.347, 18.438], [-0.462, -15.987, 16.512], [2.314, -14.945, 16.37], [-3.102, -13.786, 15.708], [-1.32, -13.681, 17.919], [6.716, -22.75, 15.923], [9.643, -21.755, 16.503], [4.166, -21.153, 16.585], [5.785, -19.338, 18.045], [2.333, -18.117, 15.664], [5.307, -14.95, 16.356], [0.596, -12.456, 16.104], [1.881, -9.792, 16.213], [-1.799, -10.19, 16.206], [-0.258, -7.001, 18.507], [8.111, -19.309, 16.046], [11.607, -18.873, 18.336], [5.432, -17.825, 15.663], [8.269, -14.894, 16.093], [-3.182, -10.952, 13.951], [-0.062, -10.689, 13.949], [-1.495, -5.415, 13.958], [3.785, -15.917, 13.991], [3.033, -10.719, 13.824], [1.422, -5.333, 14.093], [0.12, -0.085, 13.952], [6.765, -15.943, 13.891], [5.917, -10.767, 13.853], [4.226, -5.366, 13.947], [9.742, -15.872, 13.864], [8.733, -10.462, 14.132], [7.022, -5.404, 13.984], [11.519, -10.622, 13.919], [2.793, -2.971, 13.14], [-0.553, -13.439, 13.592], [-1.745, -8.334, 13.662], [10.025, -8.15, 13.442], [2.374, -13.47, 13.698], [1.294, -8.236, 13.575], [-0.062, -2.899, 13.575], [6.839, -18.779, 13.479], [5.312, -13.462, 13.734], [4.154, -8.126, 13.527], [-4.618, -8.186, 13.494], [8.301, -13.346, 13.531], [7.035, -8.177, 13.46], [11.261, -13.45, 13.572], [1.42, -1.222, 11.693], [-1.778, -11.798, 11.693], [-3.087, -6.51, 11.693], [8.544, -6.51, 11.693], [1.129, -11.798, 11.693], [-0.179, -6.51, 11.693], [12.76, -11.798, 11.693], [5.345, -17.086, 11.693], [4.037, -11.798, 11.693], [2.729, -6.51, 11.693], [8.253, -17.086, 11.693], [6.945, -11.798, 11.693], [5.636, -6.51, 11.693], [9.852, -11.798, 11.693], [1.342, -4.069, 11.365], [4.25, -4.069, 11.365], [-3.165, -9.357, 11.365], [8.466, -9.357, 11.365], [1.051, -14.645, 11.365], [-0.257, -9.357, 11.365], [-1.566, -4.069, 11.365], [11.373, -9.357, 11.365], [3.959, -14.645, 11.365], [2.65, -9.357, 11.365], [8.175, -19.933, 11.365], [6.866, -14.645, 11.365], [5.558, -9.357, 11.365], [9.774, -14.645, 11.365], [-0.067, -2.444, 9.449], [2.84, -2.444, 9.449], [9.673, -18.308, 9.449], [7.056, -7.732, 9.449], [-0.358, -13.02, 9.449], [-1.666, -7.732, 9.449], [11.272, -13.02, 9.449], [9.964, -7.732, 9.449], [2.55, -13.02, 9.449], [1.241, -7.732, 9.449], [6.766, -18.308, 9.449], [5.457, -13.02, 9.449], [4.149, -7.732, 9.449], [8.365, -13.02, 9.449], [-0.146, -5.291, 9.038], [2.762, -5.291, 9.038], [-4.652, -10.579, 9.038], [6.978, -10.579, 9.038], [5.67, -5.291, 9.038], [-1.745, -10.579, 9.038], [-3.053, -5.291, 9.038], [9.886, -10.579, 9.038], [2.471, -15.867, 9.038], [1.163, -10.579, 9.038], [12.793, -10.579, 9.038], [5.379, -15.867, 9.038], [4.07, -10.579, 9.038], [8.286, -15.867, 9.038], [-1.555, -3.666, 7.329], [1.353, -3.666, 7.329], [8.186, -19.529, 7.329], [5.569, -8.954, 7.329], [4.261, -3.666, 7.329], [-3.154, -8.954, 7.329], [9.785, -14.241, 7.329], [8.477, -8.954, 7.329], [1.062, -14.241, 7.329], [-0.246, -8.954, 7.329], [11.384, -8.954, 7.329], [3.97, -14.241, 7.329], [2.661, -8.954, 7.329], [6.877, -14.241, 7.329], [-1.633, -6.513, 7.0], [1.275, -6.513, 7.0], [-0.034, -1.225, 7.0], [5.491, -11.801, 7.0], [4.182, -6.513, 7.0], [-3.232, -11.801, 7.0], [9.707, -17.089, 7.0], [8.398, -11.801, 7.0], [7.09, -6.513, 7.0], [-0.324, -11.801, 7.0], [11.306, -11.801, 7.0], [3.892, -17.089, 7.0], [2.583, -11.801, 7.0], [6.799, -17.089, 7.0]]}, "structure_after_dft": {"cell_A": [[-6.106, -10.576, 0.0], [14.247, -10.576, 0.0], [0.0, 0.0, 25.893]], "symbols": ["Sb", "Sb", "Sb", "Sb", "Sb", "Sb", "Sb", "Sb", "Sb", "Sb", "Sb", "Sb", "Sb", "Sb", "Sb", "Sb", "Sb", "Sb", "Sb", "Sb", "Sb", "Sb", "Sb", "Sb", "Sb", "Sb", "Sb", "Sb", "Sb", "Sb", "Ti", "Ti", "Ti", "Ti", "Ti", "Ti", "Ti", "Ti", "Ti", "Ti", "Ti", "Ti", "Ti", "Ti", "Ti", "Ti", "Ti", "Ti", "Ti", "Ti", "Ti", "Ti", "Ti", "Ti", "Ti", "Ti", "Ti", "Ti", "Ti", "Ti", "Ti", "Ti", "Ti", "Ti", "Ti", "Ti", "Ti", "Ti", "Ti", "Ti", "Ti", "Ti", "Ti", "Ti", "Ti", "Ti", "Ti", "Ti", "Ti", "Ti", "Ti", "Ti", "Ti", "Ti", "Ti", "Ti", "Ti", "Ti", "Ti", "Ti", "Ti", "Ti", "Ti", "Ti", "Ti", "Ti", "Ti", "Ti", "Ti", "Ti", "Ti", "Ti", "Ti", "Ti", "Ti", "Ti", "Ti", "Ti", "Ti", "Ti", "Ti", "Ti", "Ti", "Ti", "Ti", "Ti", "Ti", "Ti", "Ti", "Ti", "Ti", "Ti", "Ti", "Ti", "Ti", "Ti", "Ti", "Ti", "Ti", "Ti", "Ti", "Ti", "Ti", "Ti", "Ti", "Ti", "Ti", "Ti", "Ti", "Ti", "Ti", "Ti"], "positions_A": [[-1.958, -22.817, 15.995], [1.097, -21.74, 18.652], [-3.167, -17.687, 15.853], [-0.844, -18.251, 18.19], [-6.229, -17.718, 15.64], [-6.011, -14.836, 16.244], [4.816, -28.377, 15.721], [5.292, -25.345, 16.207], [1.146, -22.558, 15.823], [3.757, -22.796, 18.758], [-0.799, -19.631, 15.773], [2.103, -19.07, 18.528], [-0.374, -15.916, 16.496], [2.541, -15.238, 16.375], [-2.977, -14.413, 16.172], [-0.825, -13.258, 17.88], [6.85, -22.615, 16.055], [9.927, -22.354, 16.061], [4.123, -21.487, 16.256], [4.933, -20.083, 18.534], [2.393, -18.152, 15.699], [5.479, -15.146, 16.349], [0.941, -12.609, 15.75], [1.466, -9.824, 16.336], [-1.623, -10.612, 16.437], [-0.103, -7.258, 18.441], [8.199, -19.355, 15.953], [11.678, -19.038, 18.225], [5.542, -18.037, 15.904], [8.389, -14.764, 16.149], [-3.021, -10.568, 13.875], [-0.144, -10.652, 13.929], [-1.514, -5.316, 13.908], [3.965, -16.009, 13.938], [2.932, -10.678, 13.936], [1.444, -5.345, 13.92], [0.284, -0.074, 13.883], [6.851, -15.974, 13.923], [5.884, -10.708, 13.818], [4.295, -5.304, 13.963], [9.758, -15.888, 13.914], [8.79, -10.54, 13.958], [7.125, -5.445, 13.967], [11.714, -10.598, 13.878], [2.761, -2.799, 13.568], [-0.488, -13.476, 13.507], [-1.705, -8.17, 13.536], [10.092, -8.179, 13.514], [2.499, -13.558, 13.65], [1.283, -8.285, 13.564], [-0.169, -2.852, 13.654], [6.822, -18.754, 13.494], [5.357, -13.526, 13.693], [4.11, -8.105, 13.46], [-4.602, -8.185, 13.486], [8.302, -13.386, 13.524], [7.009, -8.206, 13.511], [11.171, -13.391, 13.64], [1.42, -1.222, 11.672], [-1.778, -11.798, 11.672], [-3.087, -6.51, 11.672], [8.544, -6.51, 11.672], [1.129, -11.798, 11.672], [-0.179, -6.51, 11.672], [12.76, -11.798, 11.672], [5.345, -17.086, 11.672], [4.037, -11.798, 11.672], [2.729, -6.51, 11.672], [8.253, -17.086, 11.672], [6.945, -11.798, 11.672], [5.636, -6.51, 11.672], [9.852, -11.798, 11.672], [1.342, -4.069, 11.376], [4.25, -4.069, 11.376], [-3.165, -9.357, 11.376], [8.466, -9.357, 11.376], [1.051, -14.645, 11.376], [-0.257, -9.357, 11.376], [-1.566, -4.069, 11.376], [11.373, -9.357, 11.376], [3.959, -14.645, 11.376], [2.65, -9.357, 11.376], [8.175, -19.933, 11.376], [6.866, -14.645, 11.376], [5.558, -9.357, 11.376], [9.774, -14.645, 11.376], [-0.067, -2.444, 9.452], [2.84, -2.444, 9.452], [9.673, -18.308, 9.452], [7.056, -7.732, 9.452], [-0.358, -13.02, 9.452], [-1.666, -7.732, 9.452], [11.272, -13.02, 9.452], [9.964, -7.732, 9.452], [2.55, -13.02, 9.452], [1.241, -7.732, 9.452], [6.766, -18.308, 9.452], [5.457, -13.02, 9.452], [4.149, -7.732, 9.452], [8.365, -13.02, 9.452], [-0.146, -5.291, 9.113], [2.762, -5.291, 9.113], [-4.652, -10.579, 9.113], [6.978, -10.579, 9.113], [5.67, -5.291, 9.113], [-1.745, -10.579, 9.113], [-3.053, -5.291, 9.113], [9.886, -10.579, 9.113], [2.471, -15.867, 9.113], [1.163, -10.579, 9.113], [12.793, -10.579, 9.113], [5.379, -15.867, 9.113], [4.07, -10.579, 9.113], [8.286, -15.867, 9.113], [-1.555, -3.666, 7.33], [1.353, -3.666, 7.33], [8.186, -19.529, 7.33], [5.569, -8.954, 7.33], [4.261, -3.666, 7.33], [-3.154, -8.954, 7.33], [9.785, -14.241, 7.33], [8.477, -8.954, 7.33], [1.062, -14.241, 7.33], [-0.246, -8.954, 7.33], [11.384, -8.954, 7.33], [3.97, -14.241, 7.33], [2.661, -8.954, 7.33], [6.877, -14.241, 7.33], [-1.633, -6.513, 6.989], [1.275, -6.513, 6.989], [-0.034, -1.225, 6.989], [5.491, -11.801, 6.989], [4.182, -6.513, 6.989], [-3.232, -11.801, 6.989], [9.707, -17.089, 6.989], [8.398, -11.801, 6.989], [7.09, -6.513, 6.989], [-0.324, -11.801, 6.989], [11.306, -11.801, 6.989], [3.892, -17.089, 6.989], [2.583, -11.801, 6.989], [6.799, -17.089, 6.989]]}}, {"contact_thickness": "10 planes", "contact_strains": [0.0124, -0.0167], "area_A2": 215.25, "weight": 0.5, "values": {"electron_barrier_eV": 1.063, "hole_barrier_eV": 0.406, "work_function_of_slab_underside_eV": 4.133, "vacuum_level_change_on_adding_sheet_eV": 0.084, "rigid_work_of_separation_J_per_m2": 3.821, "spacing_between_outer_planes_A": 1.88}, "largest_force_eV_per_A": 0.051, "structure_from_learned_potential": {"cell_A": [[-6.106, -10.576, 0.0], [14.247, -10.576, 0.0], [0.0, 0.0, 27.777]], "symbols": ["Sb", "Sb", "Sb", "Sb", "Sb", "Sb", "Sb", "Sb", "Sb", "Sb", "Sb", "Sb", "Sb", "Sb", "Sb", "Sb", "Sb", "Sb", "Sb", "Sb", "Sb", "Sb", "Sb", "Sb", "Sb", "Sb", "Sb", "Sb", "Sb", "Sb", "Ti", "Ti", "Ti", "Ti", "Ti", "Ti", "Ti", "Ti", "Ti", "Ti", "Ti", "Ti", "Ti", "Ti", "Ti", "Ti", "Ti", "Ti", "Ti", "Ti", "Ti", "Ti", "Ti", "Ti", "Ti", "Ti", "Ti", "Ti", "Ti", "Ti", "Ti", "Ti", "Ti", "Ti", "Ti", "Ti", "Ti", "Ti", "Ti", "Ti", "Ti", "Ti", "Ti", "Ti", "Ti", "Ti", "Ti", "Ti", "Ti", "Ti", "Ti", "Ti", "Ti", "Ti", "Ti", "Ti", "Ti", "Ti", "Ti", "Ti", "Ti", "Ti", "Ti", "Ti", "Ti", "Ti", "Ti", "Ti", "Ti", "Ti", "Ti", "Ti", "Ti", "Ti", "Ti", "Ti", "Ti", "Ti", "Ti", "Ti", "Ti", "Ti", "Ti", "Ti", "Ti", "Ti", "Ti", "Ti", "Ti", "Ti", "Ti", "Ti", "Ti", "Ti", "Ti", "Ti", "Ti", "Ti", "Ti", "Ti", "Ti", "Ti", "Ti", "Ti", "Ti", "Ti", "Ti", "Ti", "Ti", "Ti", "Ti", "Ti", "Ti", "Ti", "Ti", "Ti", "Ti", "Ti", "Ti", "Ti", "Ti", "Ti", "Ti", "Ti", "Ti", "Ti", "Ti", "Ti", "Ti", "Ti", "Ti", "Ti", "Ti", "Ti", "Ti", "Ti", "Ti", "Ti", "Ti", "Ti"], "positions_A": [[-1.872, -24.789, 18.119], [0.757, -23.088, 17.988], [-1.74, -21.002, 18.892], [-0.563, -18.819, 20.583], [-3.39, -17.792, 17.928], [-1.441, -15.436, 20.05], [5.05, -28.123, 17.961], [7.984, -27.711, 18.425], [3.89, -22.435, 18.375], [6.522, -24.188, 18.713], [2.357, -19.54, 18.176], [5.858, -19.37, 20.482], [-0.251, -17.945, 17.872], [0.869, -14.919, 18.436], [-1.823, -12.61, 17.795], [-1.592, -12.613, 20.632], [9.415, -24.694, 18.219], [9.864, -23.074, 20.574], [6.887, -21.312, 18.608], [8.113, -17.705, 20.777], [5.012, -17.964, 18.024], [6.584, -15.141, 19.782], [1.485, -12.134, 18.264], [3.467, -12.583, 20.416], [-0.89, -9.381, 18.317], [2.76, -8.566, 20.433], [9.849, -20.967, 18.62], [10.704, -18.987, 20.452], [8.15, -17.772, 17.838], [9.176, -14.726, 18.49], [-3.002, -10.65, 16.196], [-0.027, -10.797, 16.181], [-1.507, -5.281, 16.217], [3.886, -16.018, 16.125], [2.798, -10.54, 16.243], [1.423, -5.397, 16.154], [0.093, 0.052, 16.108], [6.65, -15.62, 16.89], [5.573, -10.533, 16.272], [4.239, -4.987, 17.121], [9.667, -15.976, 16.108], [8.458, -10.779, 16.097], [7.024, -5.504, 16.022], [11.414, -10.599, 16.153], [2.689, -2.935, 15.75], [-0.327, -13.592, 15.755], [-1.694, -8.154, 15.813], [9.874, -8.273, 15.719], [2.511, -13.42, 15.858], [1.125, -8.238, 15.864], [-0.191, -2.763, 15.935], [6.67, -18.652, 15.73], [5.405, -13.347, 15.714], [4.166, -8.025, 15.717], [-4.542, -8.242, 15.748], [8.323, -13.556, 15.817], [7.129, -8.312, 15.668], [11.193, -13.45, 16.055], [1.42, -1.222, 13.936], [-1.778, -11.798, 13.936], [-3.087, -6.51, 13.936], [8.544, -6.51, 13.936], [1.129, -11.798, 13.936], [-0.179, -6.51, 13.936], [12.76, -11.798, 13.936], [5.345, -17.086, 13.936], [4.037, -11.798, 13.936], [2.729, -6.51, 13.936], [8.253, -17.086, 13.936], [6.945, -11.798, 13.936], [5.636, -6.51, 13.936], [9.852, -11.798, 13.936], [1.342, -4.069, 13.603], [4.25, -4.069, 13.603], [-3.165, -9.357, 13.603], [8.466, -9.357, 13.603], [1.051, -14.645, 13.603], [-0.257, -9.357, 13.603], [-1.566, -4.069, 13.603], [11.373, -9.357, 13.603], [3.959, -14.645, 13.603], [2.65, -9.357, 13.603], [8.175, -19.933, 13.603], [6.866, -14.645, 13.603], [5.558, -9.357, 13.603], [9.774, -14.645, 13.603], [-0.067, -2.444, 11.706], [2.84, -2.444, 11.706], [9.673, -18.308, 11.706], [7.056, -7.732, 11.706], [-0.358, -13.02, 11.706], [-1.666, -7.732, 11.706], [11.272, -13.02, 11.706], [9.964, -7.732, 11.706], [2.55, -13.02, 11.706], [1.241, -7.732, 11.706], [6.766, -18.308, 11.706], [5.457, -13.02, 11.706], [4.149, -7.732, 11.706], [8.365, -13.02, 11.706], [-0.146, -5.291, 11.33], [2.762, -5.291, 11.33], [-4.652, -10.579, 11.33], [6.978, -10.579, 11.33], [5.67, -5.291, 11.33], [-1.745, -10.579, 11.33], [-3.053, -5.291, 11.33], [9.886, -10.579, 11.33], [2.471, -15.867, 11.33], [1.163, -10.579, 11.33], [12.793, -10.579, 11.33], [5.379, -15.867, 11.33], [4.07, -10.579, 11.33], [8.286, -15.867, 11.33], [-1.555, -3.666, 9.452], [1.353, -3.666, 9.452], [8.186, -19.529, 9.452], [5.569, -8.954, 9.452], [4.261, -3.666, 9.452], [-3.154, -8.954, 9.452], [9.785, -14.241, 9.452], [8.477, -8.954, 9.452], [1.062, -14.241, 9.452], [-0.246, -8.954, 9.452], [11.384, -8.954, 9.452], [3.97, -14.241, 9.452], [2.661, -8.954, 9.452], [6.877, -14.241, 9.452], [-1.633, -6.513, 9.043], [1.275, -6.513, 9.043], [-0.034, -1.225, 9.043], [5.491, -11.801, 9.043], [4.182, -6.513, 9.043], [-3.232, -11.801, 9.043], [9.707, -17.089, 9.043], [8.398, -11.801, 9.043], [7.09, -6.513, 9.043], [-0.324, -11.801, 9.043], [11.306, -11.801, 9.043], [3.892, -17.089, 9.043], [2.583, -11.801, 9.043], [6.799, -17.089, 9.043], [11.205, -15.463, 7.336], [-0.134, -4.888, 7.336], [12.804, -10.175, 7.336], [4.082, -10.175, 7.336], [2.773, -4.888, 7.336], [-4.641, -10.175, 7.336], [8.298, -15.463, 7.336], [6.989, -10.175, 7.336], [5.681, -4.888, 7.336], [-1.734, -10.175, 7.336], [9.897, -10.175, 7.336], [2.482, -15.463, 7.336], [1.174, -10.175, 7.336], [5.39, -15.463, 7.336], [-3.12, -7.735, 7.0], [-0.213, -7.735, 7.0], [12.726, -13.023, 7.0], [4.003, -13.023, 7.0], [2.695, -7.735, 7.0], [1.386, -2.447, 7.0], [8.219, -18.311, 7.0], [6.911, -13.023, 7.0], [5.602, -7.735, 7.0], [-1.812, -13.023, 7.0], [9.818, -13.023, 7.0], [8.51, -7.735, 7.0], [1.096, -13.023, 7.0], [5.312, -18.311, 7.0]]}, "structure_after_dft": {"cell_A": [[-6.106, -10.576, 0.0], [14.247, -10.576, 0.0], [0.0, 0.0, 27.777]], "symbols": ["Sb", "Sb", "Sb", "Sb", "Sb", "Sb", "Sb", "Sb", "Sb", "Sb", "Sb", "Sb", "Sb", "Sb", "Sb", "Sb", "Sb", "Sb", "Sb", "Sb", "Sb", "Sb", "Sb", "Sb", "Sb", "Sb", "Sb", "Sb", "Sb", "Sb", "Ti", "Ti", "Ti", "Ti", "Ti", "Ti", "Ti", "Ti", "Ti", "Ti", "Ti", "Ti", "Ti", "Ti", "Ti", "Ti", "Ti", "Ti", "Ti", "Ti", "Ti", "Ti", "Ti", "Ti", "Ti", "Ti", "Ti", "Ti", "Ti", "Ti", "Ti", "Ti", "Ti", "Ti", "Ti", "Ti", "Ti", "Ti", "Ti", "Ti", "Ti", "Ti", "Ti", "Ti", "Ti", "Ti", "Ti", "Ti", "Ti", "Ti", "Ti", "Ti", "Ti", "Ti", "Ti", "Ti", "Ti", "Ti", "Ti", "Ti", "Ti", "Ti", "Ti", "Ti", "Ti", "Ti", "Ti", "Ti", "Ti", "Ti", "Ti", "Ti", "Ti", "Ti", "Ti", "Ti", "Ti", "Ti", "Ti", "Ti", "Ti", "Ti", "Ti", "Ti", "Ti", "Ti", "Ti", "Ti", "Ti", "Ti", "Ti", "Ti", "Ti", "Ti", "Ti", "Ti", "Ti", "Ti", "Ti", "Ti", "Ti", "Ti", "Ti", "Ti", "Ti", "Ti", "Ti", "Ti", "Ti", "Ti", "Ti", "Ti", "Ti", "Ti", "Ti", "Ti", "Ti", "Ti", "Ti", "Ti", "Ti", "Ti", "Ti", "Ti", "Ti", "Ti", "Ti", "Ti", "Ti", "Ti", "Ti", "Ti", "Ti", "Ti", "Ti", "Ti", "Ti", "Ti", "Ti", "Ti"], "positions_A": [[-2.102, -24.745, 18.028], [0.753, -22.883, 17.815], [-1.954, -21.139, 18.974], [-0.571, -19.072, 20.458], [-3.489, -17.83, 17.844], [-1.74, -15.375, 20.051], [5.137, -28.305, 17.86], [7.946, -27.058, 18.546], [3.821, -22.281, 18.292], [6.639, -24.359, 18.29], [2.41, -19.293, 18.109], [5.865, -19.099, 20.376], [-0.373, -17.896, 17.832], [0.677, -14.934, 18.512], [-1.809, -12.438, 17.778], [-1.708, -12.538, 20.607], [9.755, -24.738, 18.223], [9.725, -23.088, 20.59], [6.73, -21.28, 18.649], [8.159, -17.438, 20.564], [5.136, -17.736, 17.922], [6.879, -13.903, 20.129], [1.288, -12.089, 18.13], [4.119, -12.986, 20.551], [-0.608, -9.132, 18.184], [2.689, -8.529, 20.406], [9.683, -20.983, 18.595], [10.548, -19.002, 20.413], [8.137, -17.52, 17.696], [9.635, -14.563, 18.357], [-3.141, -10.616, 16.176], [-0.154, -10.728, 16.027], [-1.508, -5.353, 16.065], [4.118, -15.926, 16.021], [2.736, -10.519, 16.169], [1.409, -5.415, 16.095], [-0.004, -0.046, 16.076], [6.736, -15.162, 17.403], [5.455, -10.49, 16.248], [4.159, -4.922, 17.181], [9.75, -15.971, 15.997], [8.466, -10.642, 16.06], [7.157, -5.504, 16.052], [11.367, -10.591, 16.088], [2.718, -2.914, 15.737], [-0.269, -13.628, 15.806], [-1.733, -8.235, 15.67], [9.922, -8.21, 15.682], [2.485, -13.422, 15.805], [1.08, -8.284, 15.773], [-0.082, -2.904, 15.816], [6.685, -18.749, 15.691], [5.384, -13.433, 15.667], [4.139, -8.1, 15.661], [-4.636, -8.311, 15.728], [8.423, -13.506, 15.804], [7.076, -8.312, 15.655], [11.203, -13.449, 15.918], [1.42, -1.222, 13.892], [-1.778, -11.798, 13.892], [-3.087, -6.51, 13.892], [8.544, -6.51, 13.892], [1.129, -11.798, 13.892], [-0.179, -6.51, 13.892], [12.76, -11.798, 13.892], [5.345, -17.086, 13.892], [4.037, -11.798, 13.892], [2.729, -6.51, 13.892], [8.253, -17.086, 13.892], [6.945, -11.798, 13.892], [5.636, -6.51, 13.892], [9.852, -11.798, 13.892], [1.342, -4.069, 13.555], [4.25, -4.069, 13.555], [-3.165, -9.357, 13.555], [8.466, -9.357, 13.555], [1.051, -14.645, 13.555], [-0.257, -9.357, 13.555], [-1.566, -4.069, 13.555], [11.373, -9.357, 13.555], [3.959, -14.645, 13.555], [2.65, -9.357, 13.555], [8.175, -19.933, 13.555], [6.866, -14.645, 13.555], [5.558, -9.357, 13.555], [9.774, -14.645, 13.555], [-0.067, -2.444, 11.673], [2.84, -2.444, 11.673], [9.673, -18.308, 11.673], [7.056, -7.732, 11.673], [-0.358, -13.02, 11.673], [-1.666, -7.732, 11.673], [11.272, -13.02, 11.673], [9.964, -7.732, 11.673], [2.55, -13.02, 11.673], [1.241, -7.732, 11.673], [6.766, -18.308, 11.673], [5.457, -13.02, 11.673], [4.149, -7.732, 11.673], [8.365, -13.02, 11.673], [-0.146, -5.291, 11.327], [2.762, -5.291, 11.327], [-4.652, -10.579, 11.327], [6.978, -10.579, 11.327], [5.67, -5.291, 11.327], [-1.745, -10.579, 11.327], [-3.053, -5.291, 11.327], [9.886, -10.579, 11.327], [2.471, -15.867, 11.327], [1.163, -10.579, 11.327], [12.793, -10.579, 11.327], [5.379, -15.867, 11.327], [4.07, -10.579, 11.327], [8.286, -15.867, 11.327], [-1.555, -3.666, 9.437], [1.353, -3.666, 9.437], [8.186, -19.529, 9.437], [5.569, -8.954, 9.437], [4.261, -3.666, 9.437], [-3.154, -8.954, 9.437], [9.785, -14.241, 9.437], [8.477, -8.954, 9.437], [1.062, -14.241, 9.437], [-0.246, -8.954, 9.437], [11.384, -8.954, 9.437], [3.97, -14.241, 9.437], [2.661, -8.954, 9.437], [6.877, -14.241, 9.437], [-1.633, -6.513, 9.086], [1.275, -6.513, 9.086], [-0.034, -1.225, 9.086], [5.491, -11.801, 9.086], [4.182, -6.513, 9.086], [-3.232, -11.801, 9.086], [9.707, -17.089, 9.086], [8.398, -11.801, 9.086], [7.09, -6.513, 9.086], [-0.324, -11.801, 9.086], [11.306, -11.801, 9.086], [3.892, -17.089, 9.086], [2.583, -11.801, 9.086], [6.799, -17.089, 9.086], [11.205, -15.463, 7.312], [-0.134, -4.888, 7.312], [12.804, -10.175, 7.312], [4.082, -10.175, 7.312], [2.773, -4.888, 7.312], [-4.641, -10.175, 7.312], [8.298, -15.463, 7.312], [6.989, -10.175, 7.312], [5.681, -4.888, 7.312], [-1.734, -10.175, 7.312], [9.897, -10.175, 7.312], [2.482, -15.463, 7.312], [1.174, -10.175, 7.312], [5.39, -15.463, 7.312], [-3.12, -7.735, 6.961], [-0.213, -7.735, 6.961], [12.726, -13.023, 6.961], [4.003, -13.023, 6.961], [2.695, -7.735, 6.961], [1.386, -2.447, 6.961], [8.219, -18.311, 6.961], [6.911, -13.023, 6.961], [5.602, -7.735, 6.961], [-1.812, -13.023, 6.961], [9.818, -13.023, 6.961], [8.51, -7.735, 6.961], [1.096, -13.023, 6.961], [5.312, -18.311, 6.961]]}}], "notes_on_the_results": {"notes": ["in the first cell, the atoms of the sheet's lowest plane lie from 1.72 to 2.58 Å over the contact's top plane, and the barriers are means over places that differ by up to 0.40 eV", "in the second cell, the contact's top atoms have rearranged, by up to 1.34 Å over the learned potential's relaxation and DFT's, while the slab's underside was held flat, so the barriers and the step in the vacuum level include any change that this makes in the contact", "in the second cell, the atoms of the sheet's lowest plane lie from 1.44 to 2.71 Å over the contact's top plane, and the barriers are means over places that differ by up to 0.57 eV", "a bond in the sheet has changed by over 10%, so the barriers only say where the free sheet's edges would lie"]}, "run_times": ["starting structure from the learned potential PET-MAD, 2 runs (142 to 170 atoms): 242 to 291 s each on 16 vCPUs (AMD EPYC).", "r²SCAN+rVV10 relaxation in our DFT code, 2 runs (142 to 170 atoms): 3,751 to 5,444 s each on 60 vCPUs (AMD EPYC).", "r²SCAN+rVV10 single point in our DFT code, 2 runs (142 to 170 atoms): 374 to 889 s each on 60 vCPUs (AMD EPYC, Intel Xeon).", "r²SCAN+rVV10 single points on the whole and its two parts in our DFT code, 2 runs (142 to 170 atoms): 486 to 1,224 s each on 60 vCPUs (AMD EPYC, Intel Xeon)."]}